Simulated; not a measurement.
{"formula": "BaCrO4", "space_group": "Pnma", "property": "relaxed structure and ground state", "method": {"name": "BEEF-vdW", "program": "VASP 6.6.1", "in_general": "The crystal is relaxed with density functional theory in VASP, a plane-wave PAW code, using BEEF-vdW, a nonlocal van der Waals functional that was trained on molecules, solids and surfaces, with spin. DFT starts from a learned potential's guess (PET-MAD or PET-OMat) where that lies near the starting structure, and from the starting structure too where the guess goes far. A few collinear magnetic orders are tried wherever a moment survives, and the relaxation keeps the starting symmetry unless such an order lowers it. All this is at 0 K, for perfectly ordered crystals, without zero-point energy, spin–orbit coupling or a Hubbard U. VASP gives the energies, forces and stresses, and our own optimiser moves the atoms and the cell, with the stress corrected for the finite cutoff."}, "values": {"volume_Å3_per_atom": 16.53, "density_g_per_cm3": 4.24, "formation_energy_eV_per_atom": -2.492, "band_gap_eV": 2.89, "least_direct_gap_eV": 2.91, "magnetic_order": "none"}, "structure": {"cell": {"a": 9.176, "b": 5.777, "c": 7.485}, "sites": [["Ba", "4c", 0.182, 0.25, 0.1563], ["Cr", "4c", 0.0584, 0.25, 0.689], ["O", "4c", 0.1847, 0.25, 0.5325], ["O", "4c", 0.3935, 0.25, 0.8963], ["O", "8d", 0.0791, 0.0154, 0.8162]], "relaxed_in": "BEEF-vdW", "starting_structure": "a calculated one from the Materials Project", "before_relaxation": {"space_group": "Pnma", "cell": {"a": 9.153, "b": 5.537, "c": 7.364}, "sites": [["Ba", "4c", 0.1839, 0.25, 0.1549], ["Cr", "4c", 0.0573, 0.25, 0.6943], ["O", "4c", 0.1804, 0.25, 0.5324], ["O", "4c", 0.3895, 0.25, 0.8832], ["O", "8d", 0.0817, 0.0083, 0.8226]]}}, "notes_on_the_results": {"notes": ["Relaxed BaCrO₄: space group Pnma, 24 atoms in the primitive cell, 16.53 Å³ per atom, 4.24 g/cm³", "Neighbours: Ba has 10 O at 2.75 to 3.27 Å [2 more O at 3.47 Å]. Cr has 4 O (1 at 1.64, 1 at 1.65 and 2 at 1.67 Å) [CrO₄ tetrahedron]. O1 has 1 Cr at 1.65 Å and 3 Ba (1 at 2.82 and 2 at 3.27 Å). O2 has 1 Cr at 1.64 Å and 1 Ba at 2.75 Å. O3 has 1 Cr at 1.67 Å and 3 Ba (1 at 2.85, 1 at 2.93 and 1 at 3.03 Å). The shortest Ba–Cr distance is 3.68 Å.", "Formation energy: −2.492 eV per atom, from bcc Ba (space group Im-3m), antiferromagnetic bcc Cr (space group Im-3m) and O₂ molecules.", "Magnetism: no moments survive from a start with parallel spins.", "Band gap (BEEF-vdW): 2.89 eV, indirect, from the zone-boundary point k = (0.5, 0, 0.5) to Γ. The least direct gap is 2.91 eV, at a point near k = (0, 0, 0.28). Here k is in the reciprocal axes of the conventional cell."]}, "run_times": {"this_calculation": ["VASP, BEEF-vdW single point, 2 runs (24 atoms): 3.4 min (48 k-points) and 6.0 min (18 k-points, spin-polarised, light settings) on 32 vCPUs (AMD EPYC).", "The learned potential PET-OMat, finite-difference Hessian to precondition DFT's relaxation (24 atoms): 11 s on 4 vCPUs (AMD EPYC).", "VASP, BEEF-vdW relaxation (24 atoms, 18 k-points, 4 steps): 3.4 min on 32 vCPUs (Intel Xeon).", "VASP, BEEF-vdW single point with band energies (24 atoms, 24 k-points, bands at 83 k-points): 10 min on 32 vCPUs (AMD EPYC).", "Together these used 12 vCPU-hours."]}}